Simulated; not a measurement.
{"material": "amorphous SiO₂/largely crystalline HfO₂ with an oxide layer of 75% Dy and 25% Y", "family": "dipole layers between amorphous silica and largely crystalline hafnia", "design": {"dopant": "Y", "codopant": "Dy", "share": 75}, "added_cations_1e14_per_cm2": {"Dy": 5.44, "Y": 1.81}, "method": "Learned potentials made this structure. NEP89 quenched the two films, and PET-MAD relaxed them, and then, with every mass set to 25 u, melted the middle of the stack at 5000 K, held it at 3200 K for 4.5 ps, cooled it to 1400 K in 9 ps and then to 100 K, and relaxed it. r²SCAN in our DFT code at 500 eV (PAW, Γ point, dipole correction) then relaxed it for up to 12 steps, towards 0.12 eV/Å. Atoms tagged 0 stayed where the potentials put them, and those tagged 2 moved as one body. The undoped stacks' and crystalline oxides' values were calculated beforehand in our DFT code, with the same PAW files. A threshold shift is the vacuum step of a blank, which is the same stack with a layer of HfO₂, less this stack's. The learned potential is poor for open 4f shells, so it melted Y in place of Dy, and only the DFT relaxation tells the two apart. There Dy is trivalent, with its 4f electrons held in the core, so their levels are left out of the gap.", "check_against_measurements": "This method missed its check: for six elements, differences between mean shifts were 0.32 V off, where 0.25 was allowed and predicting no change gives 0.44. That supports a large change's direction, and not its size. The other quantities are unchecked. Measured with Dy alone, in other stacks: about −0.25 V from a 1 nm cap, of which an unknown share reached the interface (Van Elshocht et al., Journal of Vacuum Science and Technology B 27, 209, 2009). Measured with Y alone, in other stacks: −0.14 V for 0.1 nm of its oxide, and −0.22 V for 0.7 nm (Zheng et al., IEEE Transactions on Electron Devices, 2022).", "limits": "There is no silicon channel, gate metal or fixed charge, and the layer was put at the interface by hand. The potentials have no explicit long-range electrostatics. PET-MAD's energies favour large dipoles more than r²SCAN's do, so it probably exaggerates differences between layers. The slab's free faces can set its gap. The melt's height is fixed by an assumed volume for each oxide, which the added thickness mostly repeats.", "note": "This is one small glass. Its step scatters from glass to glass by 0.6 to 1.2 V, depending on the layer, so only the mean of many is a prediction. A state's shares are as our DFT code divides it among the atoms, and another division would give other shares.", "caution": "Some of these results are doubtful; see the notes after them.", "zero_of_the_shifts": "The blank only adds HfO₂ to HfO₂, which should shift nothing, yet its vacuum step lies 0.26 ± 0.05 V from that of the stack with no layer, for an unknown cause. So the zero of these shifts is unsure by about that much, and those from the blank were mostly more negative than the measured ones.", "threshold_shift_of_all_cells_V": {"mean": -0.321, "standard_error": 0.068, "cells": 128, "mean_from_the_stack_with_no_layer": -0.056}, "r2SCAN": {"vacuum_step_hafnia_less_silica_eV": -1.091, "slab_gap_eV": 4.513, "highest_filled_state_shares": {"O": 0.95, "Si": 0.0, "Hf": 0.02, "Y": 0.0, "Dy": 0.02}, "lowest_empty_state_shares": {"O": 0.4, "Si": 0.0, "Hf": 0.6, "Y": 0.0, "Dy": 0.0}, "threshold_shift_V": -0.734, "largest_force_left_eV_per_angstrom": 0.119, "dopants": {"Dy": {"effective_coordination_number": 4.83, "oxygen_bond_angstrom": 2.242, "share_of_its_oxygens_on_Si": 0.36, "share_of_its_oxygens_on_Hf": 0.55}, "Y": {"effective_coordination_number": 5.23, "oxygen_bond_angstrom": 2.29, "share_of_its_oxygens_on_Si": 0.38, "share_of_its_oxygens_on_Hf": 0.38}}, "Si_O_Si_bridges": 44, "oxygens_on_one_Si": 8, "O_O_bonds": 0}, "structure_from_the_learned_potentials": {"cell_angstrom": [10.5, 10.5, 29.0], "elements": "O Si O O O O O O Si Si O O O Si O O O Si O O Si O O O Si Si O Si Si Si Si O O O O O O Si Si O Si O Si O O O O O Si Si O O O Si O O O Si O O Si O Si O O Si Si O O O O O Hf O O O Hf O O O O O O O O O Hf O Hf O O O O O O O Hf O O O O O Hf O Hf O O O Hf O Hf Hf Hf O O O Hf O Hf Hf O O O Hf Hf O Hf O Hf O O Hf O O O Hf O Hf Hf Hf O Hf O O Y O Dy Dy Dy O O O O O Dy O O O Dy O O O Y Dy", "tags": "11000011000111110101000110110001100010001001010111000100100101010110100021211122221122221212212211122111121222221212111121122122212211111212211111111111111111111111", "positions_angstrom": [[1.208, 2.536, 12.858], [0.803, 1.157, 9.262], [7.84, 9.416, 5.627], [8.157, 5.403, 7.416], [1.144, 0.239, 5.873], [3.814, 4.537, 5.614], [6.484, 9.175, 10.622], [6.978, 0.865, 9.547], [5.002, 1.686, 6.149], [2.759, 5.348, 6.576], [5.724, 2.92, 5.403], [6.935, 3.931, 12.24], [4.432, 0.118, 9.597], [3.252, 10.38, 10.709], [7.829, 5.752, 14.087], [3.152, 6.404, 11.915], [7.448, 3.324, 8.924], [7.166, 5.488, 12.651], [1.737, 1.59, 7.995], [3.551, 8.813, 11.052], [8.158, 5.497, 5.788], [0.932, 2.723, 5.675], [3.029, 6.828, 5.995], [9.479, 5.024, 9.605], [9.537, 5.302, 11.167], [9.995, 9.21, 8.679], [9.918, 8.722, 10.277], [0.002, 7.954, 11.692], [6.322, 9.556, 6.193], [4.019, 7.942, 6.611], [8.679, 4.283, 8.466], [5.033, 5.655, 10.051], [8.153, 6.07, 11.52], [1.177, 5.092, 6.475], [6.14, 9.698, 7.81], [0.122, 8.522, 5.63], [2.828, 5.966, 16.102], [4.744, 5.787, 8.473], [5.435, 4.437, 5.858], [9.903, 0.354, 8.728], [4.509, 5.619, 11.604], [5.652, 0.36, 5.532], [0.051, 3.935, 6.253], [5.709, 6.22, 12.535], [9.838, 3.474, 7.648], [5.385, 2.785, 10.241], [8.956, 8.503, 7.666], [3.425, 0.665, 12.117], [10.429, 2.46, 11.898], [6.284, 2.239, 9.022], [4.578, 7.365, 8.047], [5.369, 8.294, 5.779], [9.338, 4.465, 5.299], [2.967, 7.986, 12.332], [8.583, 6.984, 5.388], [2.973, 9.179, 6.52], [0.355, 2.316, 10.286], [1.333, 9.26, 6.477], [5.412, 1.902, 7.694], [4.323, 4.038, 12.092], [9.041, 8.372, 6.044], [1.775, 0.148, 10.101], [1.845, 1.586, 6.376], [3.77, 8.39, 13.641], [5.596, 4.886, 7.42], [5.666, 3.026, 11.817], [5.959, 10.053, 9.394], [3.397, 1.702, 5.966], [9.746, 3.963, 12.012], [3.217, 5.222, 8.159], [0.969, 8.95, 8.034], [6.674, 5.241, 5.159], [6.37, 7.761, 23.415], [2.65, 1.991, 15.626], [10.326, 6.023, 23.788], [4.06, 8.024, 18.006], [8.19, 9.536, 18.289], [9.258, 0.894, 18.131], [2.268, 9.519, 23.835], [5.073, 9.51, 23.784], [2.587, 4.264, 22.011], [10.367, 4.274, 21.825], [4.126, 9.545, 20.128], [6.194, 2.779, 19.684], [2.269, 6.013, 23.829], [7.843, 0.764, 22.024], [6.369, 0.762, 23.411], [7.515, 9.515, 23.841], [7.765, 2.311, 18.566], [10.374, 0.766, 21.828], [6.852, 8.123, 18.996], [10.319, 2.526, 23.779], [2.592, 0.764, 22.02], [0.201, 6.389, 11.402], [5.124, 7.756, 21.826], [7.845, 7.769, 22.03], [2.711, 9.543, 18.437], [0.368, 4.373, 17.115], [4.077, 0.694, 17.994], [5.116, 4.26, 21.819], [2.263, 2.518, 23.83], [3.747, 2.464, 20.227], [5.061, 0.943, 19.728], [1.358, 8.099, 17.891], [10.323, 4.262, 19.496], [10.375, 7.78, 21.835], [7.283, 9.796, 13.618], [7.839, 4.27, 22.018], [3.707, 6.013, 22.302], [7.51, 2.515, 23.83], [8.957, 6.019, 22.314], [1.119, 4.267, 23.408], [1.164, 6.277, 16.959], [5.122, 0.757, 21.824], [1.4, 9.507, 20.029], [5.072, 6.006, 23.78], [4.992, 7.574, 19.623], [1.306, 0.398, 17.905], [0.186, 7.804, 19.662], [7.804, 6.296, 18.544], [5.068, 2.514, 23.777], [8.139, 9.568, 16.263], [4.717, 3.627, 15.04], [1.125, 7.769, 23.418], [1.12, 0.768, 23.413], [3.776, 5.994, 20.211], [3.708, 9.514, 22.307], [7.515, 6.012, 23.839], [8.952, 2.519, 22.305], [6.855, 0.398, 19.006], [10.325, 9.527, 23.799], [3.703, 2.514, 22.3], [5.28, 0.68, 15.161], [8.571, 4.26, 18.267], [9.11, 6.055, 20.189], [4.566, 2.091, 16.405], [0.958, 5.927, 19.147], [6.365, 4.263, 23.407], [0.19, 0.778, 19.646], [8.961, 9.519, 22.319], [2.593, 7.766, 22.023], [4.669, 4.205, 19.659], [9.312, 2.449, 15.606], [10.148, 6.57, 15.626], [5.11, 10.068, 13.299], [9.34, 1.308, 12.223], [8.932, 4.605, 15.853], [4.824, 5.381, 16.233], [8.537, 7.846, 14.832], [5.673, 1.742, 12.733], [9.128, 2.49, 20.203], [5.988, 5.721, 19.121], [7.315, 6.103, 16.607], [6.714, 2.259, 16.834], [8.245, 10.045, 11.677], [4.357, 3.84, 17.718], [9.276, 7.734, 18.166], [1.399, 8.425, 12.315], [3.183, 2.472, 13.515], [9.37, 8.377, 12.758], [0.922, 2.642, 19.13], [9.321, 9.54, 20.067], [7.599, 0.969, 15.187], [0.774, 2.19, 16.738]]}, "structure_after_r2SCAN": {"cell_angstrom": [10.5, 10.5, 29.0], "elements": "O Si O O O O O O Si Si O O O Si O O O Si O O Si O O O Si Si O Si Si Si Si O O O O O O Si Si O Si O Si O O O O O Si Si O O O Si O O O Si O O Si O Si O O Si Si O O O O O Hf O O O Hf O O O O O O O O O Hf O Hf O O O O O O O Hf O O O O O Hf O Hf O O O Hf O Hf Hf Hf O O O Hf O Hf Hf O O O Hf Hf O Hf O Hf O O Hf O O O Hf O Hf Hf Hf O Hf O O Y O Dy Dy Dy O O O O O Dy O O O Dy O O O Y Dy", "tags": "11000011000111110101000110110001100010001001010111000100100101010110100021211122221122221212212211122111121222221212111121122122212211111212211111111111111111111111", "positions_angstrom": [[0.9, 2.563, 12.757], [0.733, 1.211, 9.237], [7.84, 9.416, 5.627], [8.157, 5.403, 7.416], [1.144, 0.239, 5.873], [3.814, 4.537, 5.614], [6.294, 9.105, 10.554], [6.873, 0.839, 9.585], [5.002, 1.686, 6.149], [2.759, 5.348, 6.576], [5.724, 2.92, 5.403], [6.73, 4.077, 12.277], [4.298, 0.085, 9.485], [3.154, 10.457, 10.64], [7.648, 6.064, 13.834], [2.94, 6.414, 11.756], [7.448, 3.324, 8.924], [6.935, 5.674, 12.48], [1.737, 1.59, 7.995], [3.437, 8.939, 11.177], [8.158, 5.497, 5.788], [0.932, 2.723, 5.675], [3.029, 6.828, 5.995], [9.498, 5.097, 9.548], [9.324, 5.384, 11.101], [9.995, 9.21, 8.679], [9.828, 8.737, 10.256], [-0.213, 8.048, 11.739], [6.322, 9.556, 6.193], [4.019, 7.942, 6.611], [8.679, 4.283, 8.466], [4.982, 5.642, 10.042], [7.872, 6.108, 11.238], [1.177, 5.092, 6.475], [6.14, 9.698, 7.81], [0.122, 8.522, 5.63], [2.25, 6.248, 15.866], [4.744, 5.787, 8.473], [5.435, 4.437, 5.858], [9.903, 0.354, 8.728], [4.316, 5.615, 11.532], [5.652, 0.36, 5.532], [0.051, 3.935, 6.253], [5.445, 6.324, 12.46], [9.838, 3.474, 7.648], [5.347, 2.816, 10.2], [8.956, 8.503, 7.666], [3.392, 0.881, 11.949], [10.146, 2.523, 11.78], [6.272, 2.243, 9.023], [4.578, 7.365, 8.047], [5.369, 8.294, 5.779], [9.338, 4.465, 5.299], [2.774, 7.962, 12.321], [8.583, 6.984, 5.388], [2.973, 9.179, 6.52], [0.2, 2.382, 10.202], [1.333, 9.26, 6.477], [5.412, 1.902, 7.694], [4.17, 4.018, 11.978], [9.041, 8.372, 6.044], [1.656, 0.188, 10.109], [1.845, 1.586, 6.376], [3.58, 8.268, 13.659], [5.596, 4.886, 7.42], [5.586, 3.057, 11.781], [5.838, 10.034, 9.357], [3.397, 1.702, 5.966], [9.456, 4.014, 11.903], [3.217, 5.222, 8.159], [0.969, 8.95, 8.034], [6.674, 5.241, 5.159], [5.617, 8.158, 23.057], [2.099, 2.373, 15.418], [9.573, 6.419, 23.43], [3.34, 8.45, 17.639], [7.443, 9.953, 17.978], [8.542, 1.282, 17.839], [1.515, 9.915, 23.477], [4.32, 9.906, 23.426], [1.834, 4.66, 21.653], [9.614, 4.671, 21.467], [3.383, 9.933, 19.781], [5.485, 3.18, 19.33], [1.516, 6.409, 23.471], [7.089, 1.161, 21.666], [5.615, 1.158, 23.053], [6.761, 9.911, 23.483], [7.068, 2.699, 18.231], [9.62, 1.162, 21.47], [6.131, 8.504, 18.699], [9.565, 2.922, 23.421], [1.839, 1.16, 21.662], [-0.078, 6.459, 11.551], [4.37, 8.152, 21.468], [7.092, 8.165, 21.672], [1.982, 9.928, 18.109], [-0.246, 4.693, 16.962], [3.378, 1.063, 17.675], [4.363, 4.657, 21.46], [1.509, 2.914, 23.472], [3.027, 2.871, 19.864], [4.332, 1.343, 19.408], [0.656, 8.452, 17.602], [9.626, 4.628, 19.146], [9.622, 8.176, 21.477], [6.891, 9.841, 13.481], [7.086, 4.666, 21.66], [2.954, 6.409, 21.944], [6.756, 2.911, 23.472], [8.204, 6.415, 21.956], [0.366, 4.663, 23.05], [0.621, 6.583, 16.772], [4.369, 1.154, 21.465], [0.662, 9.902, 19.702], [4.318, 6.402, 23.422], [4.258, 7.972, 19.246], [0.573, 0.754, 17.558], [-0.563, 8.203, 19.323], [7.086, 6.71, 18.175], [4.314, 2.91, 23.419], [7.451, 10.036, 15.998], [4.183, 3.956, 14.766], [0.372, 8.165, 23.06], [0.366, 1.164, 23.055], [3.084, 6.382, 19.849], [2.955, 9.91, 21.949], [6.761, 6.408, 23.481], [8.199, 2.915, 21.947], [6.109, 0.817, 18.662], [9.571, 9.923, 23.441], [2.95, 2.911, 21.942], [4.54, 1.059, 14.779], [7.846, 4.666, 17.894], [8.349, 6.453, 19.816], [3.987, 2.442, 16.177], [0.256, 6.319, 18.932], [5.612, 4.659, 23.048], [-0.529, 1.157, 19.321], [8.208, 9.915, 21.961], [1.84, 8.163, 21.665], [3.975, 4.596, 19.304], [8.765, 2.804, 15.286], [9.646, 6.857, 15.48], [4.757, 10.078, 13.218], [9.049, 1.39, 12.079], [8.401, 4.948, 15.623], [4.258, 5.739, 15.946], [8.004, 8.172, 14.785], [5.867, 1.736, 12.616], [8.392, 2.919, 19.849], [5.189, 6.124, 18.507], [6.741, 6.616, 16.191], [6.132, 2.626, 16.438], [7.955, 10.113, 11.614], [3.686, 4.159, 17.387], [8.543, 8.159, 17.793], [1.229, 8.452, 12.316], [2.876, 2.588, 13.367], [9.137, 8.564, 12.732], [0.243, 2.989, 18.888], [8.579, 9.925, 19.743], [7.058, 1.414, 14.753], [0.2, 2.555, 16.419]]}, "notes_on_the_results": {"known_limit": "Where our DFT code holds a lanthanide's 4f shell in the core, it uses pslibrary's PAW files with an added f projector. That projector was set by agreement with VASP, so a repeat in VASP isn't wholly independent. "}, "run_times": ["melt and quench of 2 cells with the learned potential PET-MAD, 64 runs (164 atoms): 2,912 to 4,964 s each on 4 vCPUs (AMD EPYC, Intel Xeon).", "r²SCAN relaxation in our DFT code, 128 runs (164 atoms): 131 to 1,145 s each on 16 vCPUs (AMD EPYC, Intel Xeon).", "HSE06 single point in our DFT code, 4 runs (164 atoms): 548 to 1,209 s each on 16 vCPUs (AMD EPYC, Intel Xeon)."]}